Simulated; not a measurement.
{"formula": "Ag3OsBr2Cl6", "space_group": "C2/m", "property": "electric field gradients and quadrupole couplings", "method": {"name": "r²SCAN+rVV10", "program": "dft", "known_error": "These runs use the DFT code's usual PAW data, as the ground state did."}, "notes": ["The gradients are for atoms at rest. Vzz is the tensor's principal value of largest size. A coupling is the size of eQVzz/h, for the isotope's tabulated quadrupole moment Q (Stone, IAEA, INDC(NDS)-0833, 2021). A site's number counts its element's sites in the structure's order.", "Spin–orbit coupling is left out, which can move the gradients at and beside Os. In our tests it moved some heavy elements' by next to nothing, and Bi's in Bi₂Se₃ by over half.", "We haven't compared a gradient at Os with measurement, so the known error doesn't cover it.", "The gradients are those of the magnetic state, whose order, uneven filling of the orbitals or slight distortion can give a site a gradient or an asymmetry that the structure's symmetry forbids. Where it makes a site's atoms differ, the largest is given. An NQR line leaves out the hyperfine field of that order, which would split it.", "The gradient at Os depends on how its open d shell is filled, which spin–orbit coupling, left out here, can change. In our tests on four salts of Fe with nearly degenerate d orbitals, the splittings were mostly 1.6 to 3 times too large.", "The remaining notes are on the crystal's structure and ground state.", "Without a U, the gap in r²SCAN+rVV10 of a compound with moments on an open d shell can be several times too narrow.", "The magnetic orders were compared without spin–orbit coupling, which is strong on Os, and can change which is lowest.", "r²SCAN+rVV10 can choose the wrong magnetic order, or give one to a crystal that really has none."], "caution": "Some of these results are doubtful; see the notes after them.", "values": {"sites": {"Ag1": {"Vzz_1e21_V_per_m2": -4.12, "asymmetry": 0.22}, "Ag2": {"Vzz_1e21_V_per_m2": 4.29, "asymmetry": 0.98}, "Os": {"Vzz_1e21_V_per_m2": -11.3, "asymmetry": 0.2, "Vzz_axis": "at 17° to its shortest bond (to Cl)", "isotope": "189Os", "quadrupole_coupling_size_MHz": 236, "highest_NQR_line_MHz": 119}, "Br": {"Vzz_1e21_V_per_m2": -20.6, "asymmetry": 0.92, "isotope": "79Br", "quadrupole_coupling_size_MHz": 153, "highest_NQR_line_MHz": 86.9}, "Cl1": {"Vzz_1e21_V_per_m2": 15.3, "asymmetry": 0.14, "isotope": "35Cl", "quadrupole_coupling_size_MHz": 30.3, "highest_NQR_line_MHz": 15.2}, "Cl2": {"Vzz_1e21_V_per_m2": 16.6, "asymmetry": 0.5, "isotope": "35Cl", "quadrupole_coupling_size_MHz": 32.8, "highest_NQR_line_MHz": 17.1}}}, "structure": {"cell": {"a": 14.041, "b": 7.203, "c": 5.707, "beta": 93.93}, "sites": [["Ag", "2a", 0, 0, 0], ["Ag", "4f", 0.25, 0.25, 0.5], ["Os", "2d", 0, 0.5, 0.5], ["Br", "4i", 0.1817, 0, 0.1974], ["Cl", "4i", 0.3739, 0, 0.7418], ["Cl", "8j", 0.0773, 0.2708, 0.7259]], "relaxed_in": "r²SCAN+rVV10", "starting_structure": "a calculated one from the Alexandria database"}, "ground_state": {"method": "r²SCAN+rVV10", "program": "dft", "energy_above_hull_meV_per_atom": 6, "magnetic_order": "antiferromagnetic"}, "notes_on_the_results": {"notes": ["By Löwdin's projections in the DFT code, Os's d orbitals hold 6.33 electrons, and dxy + dx²−y² − (dxz + dyz)/2 − dz² is −0.17, with z along the axis of Vzz. These counts move charge from anions to cations, so they compare only between sites with like neighbours, and to about 0.03 electron. A positive imbalance makes Vzz more positive, but uneven p orbitals, which aren't counted, often outweigh it.", "Where the asymmetry is near 1, Vzz's sign and axis say little."]}, "run_times": {"this_property": ["r²SCAN+rVV10 single point with electric field gradients (24 atoms, 360 k-points, spin-polarised): 5.6 min on 16 vCPUs (Intel Xeon).", "r²SCAN+rVV10 single point with electric field gradients on a coarser k-mesh as a check (24 atoms, 180 k-points, spin-polarised): 5.7 min on 16 vCPUs (Intel Xeon).", "r²SCAN+rVV10 single point (24 atoms, 180 k-points, spin-polarised): 2.0 min on 16 vCPUs (Intel Xeon).", "Together these used 3.6 vCPU-hours."]}}